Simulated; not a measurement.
{"formula": "PbTiO3", "space_group": "P4mm", "property": "relaxed structure and ground state", "method": {"name": "optB88-vdW", "program": "VASP 6.6.1", "in_general": "The crystal is relaxed with density functional theory in VASP, a plane-wave PAW code, using optB88-vdW, a nonlocal van der Waals functional, with spin. DFT starts from a learned potential's guess (PET-MAD or PET-OMat) where that lies near the starting structure, and from the starting structure too where the guess goes far. A few collinear magnetic orders are tried wherever a moment survives, and the relaxation keeps the starting symmetry unless such an order lowers it. All this is at 0 K, for perfectly ordered crystals, without zero-point energy, spin–orbit coupling or a Hubbard U. VASP gives the energies, forces and stresses, and our own optimiser moves the atoms and the cell, with the stress corrected for the finite cutoff.", "caveats": ["Spin–orbit coupling, which is left out, may narrow this gap. In our tests on 186 insulators with lead, pooled over methods from PBE and r²SCAN to hybrids and G₀W₀, it took 0.3 eV off the gap in the median, and up to 1.4."]}, "structure": {"cell": {"a": 3.877, "c": 4.408}, "sites": [["Pb", "1a", 0, 0, 0], ["Ti", "1b", 0.5, 0.5, 0.4585], ["O", "1b", 0.5, 0.5, 0.8584], ["O", "2c", 0.5, 0, 0.3643]], "relaxed_in": "optB88-vdW", "starting_structure": "a measured one from the Crystallography Open Database", "before_relaxation": {"space_group": "P4mm", "cell": {"a": 3.899, "c": 4.15}, "sites": [["Pb", "1a", 0, 0, 0], ["Ti", "1b", 0.5, 0.5, 0.4618], ["O", "1b", 0.5, 0.5, 0.887], ["O", "2c", 0.5, 0, 0.385]]}}, "values": {"volume_Å3_per_atom": 13.25, "density_g_per_cm3": 7.6, "formation_energy_eV_per_atom": -2.571, "band_gap_eV": 1.88, "least_direct_gap_eV": 2.66, "magnetic_order": "none"}, "measured": ["Measured at 298 K: a = 3.899 Å and c = 4.150 Å (Yoshiasa et al., Acta Crystallographica B, 2016; COD 2107521). The relaxed volume is 5.0% larger. In the measured cell, the relaxed fractional coordinates put every atom within 0.07 Å of its measured place."], "notes_on_the_results": {"notes": ["Relaxed PbTiO₃: space group P4mm, 5 atoms in the primitive cell, 13.25 Å³ per atom, 7.60 g/cm³", "Neighbours: Pb has 8 O (4 at 2.52 and 4 at 2.81 Å). Ti has 5 O (1 at 1.76 and 4 at 1.98 Å) [TiO₅ square pyramid; 1 more O at 2.65 Å]. O1 has 1 Ti at 1.76 Å and 4 Pb at 2.81 Å. O2 has 2 Ti at 1.98 Å (156° apart) and 2 Pb at 2.52 Å. The shortest Pb–Ti distance is 3.41 Å, Pb–Pb 3.88 Å and Ti–Ti 3.88 Å.", "Formation energy: −2.571 eV per atom, from fcc Pb (space group Fm-3m), hcp Ti (space group P6_3/mmc) and O₂ molecules.", "Magnetism: no moments survive from a start with parallel spins.", "Band gap (optB88-vdW): 1.88 eV, indirect, from X to Z. The least direct gap is 2.66 eV, at a point near k = (0.05, 0.01, 0.5). Spin–orbit coupling, which is left out, may narrow this gap. In our tests on 186 insulators with lead, pooled over methods from PBE and r²SCAN to hybrids and G₀W₀, it took 0.3 eV off the gap in the median, and up to 1.4. Here k is in the reciprocal axes of the conventional cell."]}, "run_times": {"this_calculation": ["VASP, optB88-vdW single point, 2 runs (5 atoms): 23 s (64 k-points, spin-polarised, light settings) and 39 s (288 k-points) on 16 vCPUs (Intel Xeon).", "The learned potential PET-OMat, finite-difference Hessian to precondition DFT's relaxation (5 atoms): 8 s on 4 vCPUs (AMD EPYC).", "VASP, optB88-vdW relaxation (5 atoms, 64 k-points, 4 steps): 51 s on 16 vCPUs (Intel Xeon).", "VASP, optB88-vdW single point with band energies (5 atoms, 150 k-points, bands at 107 k-points): 43 s on 16 vCPUs (AMD EPYC).", "Together these used 42 vCPU-minutes."]}}